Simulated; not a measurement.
{"reaction": "[RhCl(CO)2]2 → 2 RhCl(CO)2", "what": "Splitting the dimer of dicarbonylchlororhodium, in the gas", "ligands": {"CO": "carbonyl"}, "about": "Each species is calculated as one uncharged molecule in vacuum, in its lowest form found, whatever its form in a real solid, liquid or vapour. Molecules are chosen to fill series, and some have never been made.", "method": {"program": "The DFT code, in Gaussian basis sets, with all electrons and scalar relativity (X2C).", "structures": "Shapes, conformers and spins were searched with the learned potential OrbMol-v2. The lowest few of each spin were then relaxed in PBE0-D3(BJ), which also gave the harmonic vibrations. That used x2c-TZVPPall on C and H, and the energies' basis on other atoms.", "energies": "Single points on those structures, each with a search for lower electronic states, in x2c-TZVPPall (quadruple zeta from K on) with added diffuse functions, and with no counterpoise correction. Open shells are unrestricted, and so is a singlet where that lowers it. Each species has the spin that is lowest in ωB97M-V, which is the main method. ωB97M(2) is a double hybrid. Its second-order term can fail badly for a partly filled d shell, above all in the first row.", "CCSD(T)": "On restricted Hartree–Fock orbitals, in x2c-TZVPPall, plus MP2's change on going to x2c-QZVPPall with added diffuse functions. Hf to Hg instead have cc-pwCVTZ-PP and cc-pwCVQZ-PP, with core potentials. The valence is correlated, with any shells just under it, and the rest is frozen. It isn't extrapolated to a complete basis.", "thermal_terms": "An ideal gas at 1 bar, of rigid rotors with PBE0-D3(BJ)'s unscaled harmonic vibrations. The entropy of modes under about 100 cm⁻¹ is damped by Grimme's formula. Only one conformer counts, so entropies and free energies of floppy molecules are rough. All the methods share these terms, and the spin–orbit shift.", "charges_and_bond_orders": "Intrinsic charges and spin populations come from the DFT code's own form of intrinsic atomic orbitals, and bond orders are Wiberg–Mayer indices in similar orbitals.", "spin_orbit_coupling": "Its shift is that of self-consistent two-component PBE0, in a triple-zeta basis with spin–orbit core potentials on heavy atoms. A light degenerate radical has its first-order lowering instead, and a free F, Cl or Br atom has its hydride's shift plus that lowering (an atom's from the DFT code's built-in PBE atom)."}, "check_against_measurements": "This reaction counts as unchecked, as the check had too few cases like it. On 20 measured enthalpies of splitting dimers (halides of Li, Na, K, Al, Ga, In, Sn and Fe, and Al2Me6), ωB97M-V is off by a mean of 5 kJ/mol (3.1%), and passes the marks that were set beforehand.", "check_of_the_search": "Of 139 random reactions that were searched again, with 2.5 times the effort and other random starts, 0 of 263 species and 2 of 32 saddles came out over 4 kJ/mol lower. The largest fall in a barrier was 41 kJ/mol (13%). The reaction enthalpies moved by a mean of 0.1 kJ/mol (0.04%). That leaves out 1 whose repeat hadn't ended.", "products_less_reactants": {"enthalpy_at_298_K_kJ_per_mol": {"ωB97M-V": 255.8, "PBE0-D3(BJ)": 243.5, "r²SCAN-D4": 242.0, "ωB97M(2)": 274.9, "CCSD(T)": 261.4}, "agreement": "The 5 values agree on its sign. They span 33 kJ/mol, or 13% of ωB97M-V's.", "its_parts_kJ_per_mol": {"ωB97M-V electronic energy": 262.0, "spin–orbit shift": -0.2, "PBE0-D3(BJ) zero-point energy": -5.3, "heating to 298 K": -0.7}, "PBE0-D3(BJ)_entropy_at_298_K_J_per_mol_K": 203, "ωB97M-V_Gibbs_energy_at_1_bar_kJ_per_mol": {"298 K": 195, "500 K": 153, "700 K": 110}, "D3(BJ)_dispersion's_part_of_PBE0's_value_kJ_per_mol": 19.3}, "ceilings_on_the_rate": {"method": "A rough ceiling, as no path was searched: the equilibrium constant, times the rate at which the two products would rejoin if every collision of hard spheres 5 Å across did so, and at most kT/h. A barrier to rejoining, a change of spin or the need to line up makes the real rate lower, perhaps by powers of ten. It's the forward rate alone, in the high-pressure limit, so a small molecule at a reactor's pressure can be far slower, and a surface far faster. The rates aren't checked against measurements, and an error of 10 kJ/mol changes one 8-fold at 300 °C. The methods share their entropies, whose error can be tenfold too, and isn't in the spread.", "200 °C": {"log10_of_the_rate_per_s": {"ωB97M-V": -8.2, "PBE0-D3(BJ)": -6.8, "r²SCAN-D4": -6.7, "ωB97M(2)": -10.3, "CCSD(T)": -8.8}, "spread_across_methods_in_powers_of_ten": 3.6, "in_ωB97M-V": {"set_by": "the products' parting", "ΔH_kJ_per_mol": 253, "log10_of_the_prefactor_of_exp(−ΔH/RT)_per_s": 19.8}}, "300 °C": {"log10_of_the_rate_per_s": {"ωB97M-V": -3.3, "PBE0-D3(BJ)": -2.1, "r²SCAN-D4": -2.0, "ωB97M(2)": -5.0, "CCSD(T)": -3.8}, "spread_across_methods_in_powers_of_ten": 3.0, "in_ωB97M-V": {"set_by": "the products' parting", "ΔH_kJ_per_mol": 252, "log10_of_the_prefactor_of_exp(−ΔH/RT)_per_s": 19.7}}, "400 °C": {"log10_of_the_rate_per_s": {"ωB97M-V": 0.2, "PBE0-D3(BJ)": 1.2, "r²SCAN-D4": 1.3, "ωB97M(2)": -1.3, "CCSD(T)": -0.2}, "spread_across_methods_in_powers_of_ten": 2.5, "in_ωB97M-V": {"set_by": "the products' parting", "ΔH_kJ_per_mol": 250, "log10_of_the_prefactor_of_exp(−ΔH/RT)_per_s": 19.6}}}, "species": [{"species": "[RhCl(CO)2]2", "name": "dicarbonylchlororhodium dimer", "formula": "C4Cl2O4Rh2", "spin": "singlet", "spins_tried": ["singlet", "quintet"], "starts_relaxed": {"by the learned potential": 62, "by DFT, until clearly higher": 2}, "in_PBE0-D3(BJ)": {"bonds_to_the_centre": [{"ligand": "Cl", "count": 2, "binds": "bridging", "distances_Å": {"Rh–Cl": [2.375, 2.376]}, "sum_of_those_bonds'_orders": 0.67, "ligand's_intrinsic_charge_e": -0.42}, {"ligand": "CO", "count": 4, "distances_Å": {"Rh–C": 1.838}, "bond_order": 1.02, "relaxed_force_constant_N_per_m": 329, "ligand's_intrinsic_charge_e": 0.03}], "angles_degrees": {"C–Rh–C": [90], "C–Rh–Cl": [93, 177], "Cl–Rh–Cl": [85]}, "distance_between_the_centres_Å": 3.107, "bond_order_between_the_centres": 0.04, "centre's_charge_e": {"intrinsic": 0.36, "Bader": 0.58}, "dipole_moment_D": 0.76, "highest_filled_level_eV": -7.39, "orbital_gap_eV": 5.17, "zero_point_energy_kJ_per_mol": 100.5, "entropy_at_298_K_J_per_mol_K": 511, "strongest_harmonic_infrared_bands_[cm⁻¹,km/mol]": [[507, 75], [636, 68], [2134, 1532], [2184, 1390], [2202, 232]], "atoms_Å": "Rh 0.000 0.000 0.000; Cl -2.008 -1.258 -0.166; C 1.583 0.934 0.040; O 2.561 1.509 0.054; C -0.782 1.264 1.082; O -1.273 2.045 1.743; Rh -1.271 -1.489 -2.413; Cl 0.891 -1.661 -1.444; C -2.974 -1.305 -3.079; O -4.027 -1.184 -3.485; C -0.610 -1.635 -4.122; O -0.194 -1.718 -5.174"}}, {"species": "RhCl(CO)2", "name": "dicarbonylchlororhodium", "formula": "C2ClO2Rh", "spin": "singlet", "spins_tried": ["singlet", "triplet"], "starts_relaxed": {"by the learned potential": 22, "by DFT, until clearly higher": 11}, "in_PBE0-D3(BJ)": {"bonds_to_the_centre": [{"ligand": "Cl", "count": 1, "distances_Å": {"Rh–Cl": 2.231}, "bond_order": 0.55, "relaxed_force_constant_N_per_m": 233, "ligand's_intrinsic_charge_e": -0.52}, {"ligand": "CO", "count": 1, "distances_Å": {"Rh–C": 1.854}, "bond_order": 0.97, "relaxed_force_constant_N_per_m": 308, "ligand's_intrinsic_charge_e": -0.02}, {"ligand": "CO", "count": 1, "distances_Å": {"Rh–C": 1.792}, "bond_order": 1.2, "relaxed_force_constant_N_per_m": 396, "ligand's_intrinsic_charge_e": 0.09}], "angles_degrees": {"C–Rh–C": [87], "C–Rh–Cl": [104, 168]}, "centre's_charge_e": {"intrinsic": 0.44, "Bader": 0.59}, "dipole_moment_D": 2.63, "highest_filled_level_eV": -7.83, "orbital_gap_eV": 4.46, "zero_point_energy_kJ_per_mol": 47.6, "entropy_at_298_K_J_per_mol_K": 357, "strongest_harmonic_infrared_bands_[cm⁻¹,km/mol]": [[378, 49], [495, 18], [645, 21], [2124, 883], [2191, 540]], "atoms_Å": "Rh 0.000 0.000 0.000; Cl 0.558 -1.917 -0.994; C -0.297 1.754 0.522; O -0.474 2.832 0.833; C -0.834 -0.502 1.504; O -1.361 -0.835 2.454"}}], "notes_on_the_results": {"remarks": ["The dimer is bridged by 2 Cl."]}, "run_times": ["search over shapes, conformers and spins, with the learned potential OrbMol-v2, 2 runs (6 to 12 atoms): 31 to 143 s each on 4 vCPUs (AMD EPYC).", "PBE0-D3(BJ) relaxations and vibrations, in the DFT code (12 atoms): 451 s on 16 vCPUs (AMD EPYC).", "single points in four functionals, with PBE0's charges and bond orders, in the DFT code, 2 runs (12 atoms): 301 to 425 s each on 8 vCPUs (AMD EPYC).", "PBE0-D3(BJ) relaxation along soft imaginary modes, and vibrations, in the DFT code (12 atoms): 3,251 s on 8 vCPUs (Intel Xeon).", "PBE0-D3(BJ) relaxations and vibrations, in the DFT code (6 atoms): 1,368 s on 4 vCPUs (AMD EPYC).", "single points in four functionals, with PBE0's charges and bond orders, in the DFT code (6 atoms): 116 s on 4 vCPUs (AMD EPYC).", "PBE0 single points without and with spin–orbit coupling, in the DFT code (12 atoms): 38 s on 8 vCPUs (Intel Xeon).", "CCSD(T) in a triple-zeta basis, and MP2 in a quadruple-zeta one, in the DFT code (12 atoms): 30 s on one H100.", "PBE0 single points without and with spin–orbit coupling, in the DFT code (6 atoms): 12 s on 4 vCPUs (AMD EPYC).", "CCSD(T) in a triple-zeta basis, and MP2 in a quadruple-zeta one, in the DFT code (6 atoms): 55 s on 8 vCPUs (AMD EPYC)."]}